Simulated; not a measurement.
{"series": "Ni(CH3)Cl*, on the clean faces of conductors", "what_changes": "the face", "about": "These values are gathered from the members' own records, and the series may have further members that aren't given here. A pair of members is compared in the methods that have both. The methods disagree on it if two put it in opposite orders, each by more than any stated margin, and it's otherwise too close to tell if one is within that margin. Signs are counted likewise. A percentage is null where the mean size is within the margin. Agreement between methods doesn't show that they're right.", "quantities": [{"quantity": "the energy of Ni(solid) + CH4(g) + HCl(g) → Ni(CH3)Cl* + H2(g), in eV", "methods_and_checks": ["Plane-wave PAW DFT. rev-vdW-DF2 made the structures and vibrations, from starts that learned potentials proposed, and r²SCAN+rVV10, optB88-vdW and RPBE are single points on those structures. optB88-vdW is close kin to rev-vdW-DF2, so their agreement shows little, and RPBE has no dispersion, so it binds large fragments too weakly. A star marks what is adsorbed. Each fragment is alone in its cell on a clean face, where a film that grows is crowded and rough. Energies are electronic, with no zero-point energy unless they say so. Against 9 binding energies of H, O and small molecules on Ru, Rh and Ir, derived from measurements, the mean absolute error was 0.33 eV (29% of the mean size) in rev-vdW-DF2, 0.49 (43%) in r²SCAN+rVV10, 0.33 (29%) in optB88-vdW and 0.29 (25%) in RPBE. In rev-vdW-DF2, all of them were too strong. RPBE's error is mostly that of NH₃ and two alkanes, which it binds too weakly or not at all. In rev-vdW-DF2, 7 differences between them of over 0.2 eV (0.61 on average) were 25% off, and 100% had the right sign. So rev-vdW-DF2 missed our pass mark (0.2 eV and 25%, with differences under 50% off and 85% right in sign). Trends between faces are barely tested. No measured case had a halogen, a precursor or a large ligand, or was on Mo or a compound. In all 26 whole reactions that were checked against tabulated enthalpies (of metal halides, carbonyls and RuO₄), all four methods put the way from the gaseous precursor to the film too far uphill, by a mean 1.6 to 1.9 eV a molecule (47% to 57% of the mean size). Their spread doesn't show this error, and how it's shared among the steps is unknown."], "members": [{"member": "Ni(111)", "rev-vdW-DF2": -0.09, "r²SCAN+rVV10": -0.27, "optB88-vdW": -0.18, "RPBE": 0.73}, {"member": "NiAl(100)", "rev-vdW-DF2": -2.33, "r²SCAN+rVV10": -2.45, "optB88-vdW": -2.45, "RPBE": -1.68}, {"member": "NiAl(110)", "rev-vdW-DF2": -0.06, "r²SCAN+rVV10": -0.06, "optB88-vdW": -0.16, "RPBE": 0.59}, {"member": "Ni₂Al₃(10-11)", "rev-vdW-DF2": -2.08, "r²SCAN+rVV10": -2.18, "optB88-vdW": -2.23, "RPBE": -1.57}], "agreement": {"margin": 0.05, "all methods but RPBE": {"on_each_member's_sign": {"agree": 4, "disagree": 0}, "on_each_pair's_order": {"agree": 5, "disagree": 0, "too_close_to_tell": 1}}, "all methods": {"on_each_member's_sign": {"agree": 2, "disagree": 2}, "on_each_pair's_order": {"agree": 5, "disagree": 1}}, "r²SCAN+rVV10 against rev-vdW-DF2": {"on_each_member's_sign": {"agree": 4, "disagree": 0}, "on_each_pair's_order": {"agree": 5, "disagree": 0, "too_close_to_tell": 1}, "mean_difference": -0.1, "mean_absolute_difference_as_percent_of_the_mean_size": 8.8, "mean_absolute_difference_in_changes_between_members_as_percent_of_their_mean_size": 6.4}, "optB88-vdW against rev-vdW-DF2": {"on_each_member's_sign": {"agree": 4, "disagree": 0}, "on_each_pair's_order": {"agree": 5, "disagree": 0, "too_close_to_tell": 1}, "mean_difference": -0.115, "mean_absolute_difference_as_percent_of_the_mean_size": 10.1, "mean_absolute_difference_in_changes_between_members_as_percent_of_their_mean_size": 2.3}, "RPBE against rev-vdW-DF2": {"on_each_member's_sign": {"agree": 2, "disagree": 2}, "on_each_pair's_order": {"agree": 5, "disagree": 0, "too_close_to_tell": 1}, "mean_difference": 0.657, "mean_absolute_difference_as_percent_of_the_mean_size": 57.7, "mean_absolute_difference_in_changes_between_members_as_percent_of_their_mean_size": 10.6}}}]}